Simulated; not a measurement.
{"formula": "MgGa2O4", "space_group": "P4_122", "property": "point defect", "of": {"defect": "interstitial Ga"}, "method": {"name": "r²SCAN supercell at one k-point, searched from several starting structures in PBEsol, corrected for its size, and set against HSE06's band edges", "program": "VASP 6.6.1, with our DFT code for the band edges and the permittivity, and pydefect 0.10.1 for the correction"}, "notes": ["Charges from +3 to +1 were calculated, in a supercell of 112 atoms whose images lie 11.7 Å apart. There, at one mean-value k-point, away from Γ, VASP relaxed nine defect structures with PBEsol, and then, with r²SCAN, the best at each charge that the defect held. A relaxation stops, often at its first step in the second functional, once it is predicted to gain under 4 meV more in the first or 8 meV in the second, and that gain is counted. One that runs out of steps may have up to 50 meV left. The size correction (after Kumagai and Oba) uses a static permittivity of 9.5 to 9.6 by axis.", "The remaining notes are on the crystal's structure and ground state.", "The gap in r²SCAN is typically 20 to 30% too narrow, by our tests."], "caution": "Some of these results are doubtful; see the notes after them.", "structure": {"cell": {"a": 5.849, "c": 8.264}, "sites": [["Mg", "4a", 0, 0.2448, 0], ["Ga", "4b", 0.5, 0.2427, 0], ["Ga", "4c", 0.2533, 0.2533, 0.375], ["O", "8d", 0.0106, 0.2579, 0.751], ["O", "8d", 0.258, 0.4865, 0.9899]], "relaxed_in": "r²SCAN", "starting_structure": "a calculated one from the Open Quantum Materials Database"}, "values": {"host_band_gap_eV": 4.76, "stable_charges": null, "transition_levels": [{"charges": "+3/+2", "above_valence_band_eV": null, "below_conduction_band_eV": null}, {"charges": "+2/+1", "above_valence_band_eV": null, "below_conduction_band_eV": null}, {"charges": "+1/0", "above_valence_band_eV": 4.71, "below_conduction_band_eV": 0.04, "kind": "shallow donor"}], "formation_energy_with_fermi_level_at_valence_band_top_eV": {"+3": -5.45, "+2": null, "+1": 2.43, "0": 7.14}, "formation_energy_with_fermi_level_in_mid_gap_eV": 1.69, "growth_for_these_energies": {"favours_the_defect": "most", "chemical_potentials_from_elements_at_0_K_eV": {"Ga": 0.0}, "in_equilibrium_with": ["elemental Ga"]}, "opposite_growth": {"chemical_potentials_from_elements_at_0_K_eV": {"Ga": -3.75}, "in_equilibrium_with": ["O₂ gas at 1000 K and 1 bar", "solid MgO from the Materials Project"], "adds_to_formation_energy_eV": 3.75}, "unpaired_electrons": {"+3": 0, "+2": 1, "+1": 0}}, "ground_state": {"method": "r²SCAN", "program": "our DFT code", "energy_above_hull_meV_per_atom": 0, "magnetic_order": "none"}, "notes_on_the_results": {"notes": ["Aligned by the mean electrostatic potential, HSE06's valence-band top lies 0.81 eV below r²SCAN's, and its conduction-band bottom 0.29 eV above r²SCAN's, whose gap is 3.66 eV with the supercell's settings. Unless it is said below, a deep level stays put while those edges move, so its depth changes by that edge's shift.", "The charges' crossing (+3/+1) lies 3.94 eV above the valence-band top. The level (+1/0) is shallow: no supercell had that charge, and a hydrogen-like model with a calculated band mass of 0.3 free-electron masses binds it by roughly 0.045 eV.", "At a charge of +3, it has 5 O at 1.78 to 2.11 Å, and one Ga atom has moved 1.4 Å away from it. At a charge of +1, it has 3 O at 1.76 to 2.02 Å. At a charge of +2 the defect has the localised electron. 31% of its orbital is on one Ga, with 29% in all on three O and 10% on another Ga nearby. The first Ga's 5 bonds to O, of 1.78 to 2.11 Å, lengthen by between 0.02 and 0.30 Å.", "The following capture's numbers are only for information, and aren't settled, since the energy of one of its two charges isn't. At a charge of +2 the defect can capture a hole from the valence-band top, which frees 3.76 eV. The atoms then move, by 2.5 amu^½ Å in mass-weighted distance, and give 1.79 eV to phonons, so the emission peaks at 1.97 eV. Of that relaxation, 0.45 eV is the correction for the cell's size, mostly for the ions' polarisation beyond it. The motion and its forces are only those within the cell. By the forces that set off that motion, the phonons' mean energy is 63 meV, and so the Huang–Rhys factor is 28. That makes the band 0.79 eV wide at half its height in the cold, and 0.86 eV at 300 K. The two states' parabolas cross 0.54 eV up, which is the classical barrier to capture without light. Any error in HSE06's gap passes into these energies.", "No run was made at a charge of 0, so a deeper state there isn't ruled out. No run was made at a negative charge, since the search stops where PBEsol shows no level of the defect's own for more electrons, so such a state isn't ruled out.", "At a charge of +2 the electron is loosely trapped. In our tests such ones came out up to 1.1 eV deeper than in HSE06, so that charge's energy and levels aren't settled.", "These numbers aren't settled, and are only for information. The charges that came out stable are +3, +2, +1 and 0. With the Fermi level at the valence-band top, the formation energy came out at −1.69 eV at a charge of +2. A localised carrier's energy is from an orbital of the distorted cell without it, and moves with its band edge from r²SCAN to HSE06. Counted from the valence-band top, the runs put the level (+3/+2) at 3.76 eV and the level (+2/+1) at 4.12 eV.", "O₂ is taken as no richer than at 1000 K and 1 bar, and all else is at 0 K. With the Fermi level less than 1.82 eV above the valence-band top its energy is below zero, so it would form until it had pushed the Fermi level back.", "The size correction reaches 1.8 eV, so the energy at a charge of +3 is less sure. Only its likeliest places were calculated, so a lower one may have been missed. Only the nearest neighbours are listed, so longer bonds may be left out. HSE06 often makes so wide a gap too narrow, by a few tenths of an eV or, in the widest, by over 2 eV, so levels may lie further from one edge or both than is given, and one just inside the true gap may be missed. The edges' error also passes into the formation energies of charged states, and of those with a shallow or localised carrier."], "on_the_method": {"known_error": "This sort of defect wasn't checked systematically, but donors' levels deeper than 0.1 eV were 0.4 eV from measured ones on average, and anion vacancies' 0.6 eV; formation energies were 0.5 eV off for Schottky and Frenkel pairs, nearly all in halides, and a like calculation of neutral oxygen vacancies was 0.8 eV off."}}, "run_times": {"this_property": ["Our DFT code, r²SCAN single point (28 atoms, 36 k-points): 18 s on 4 vCPUs (AMD EPYC).", "Our DFT code, HSE06 single point (28 atoms, 32 k-points): 75 s on 16 vCPUs (AMD EPYC).", "Our DFT code, r²SCAN single point with band energies (28 atoms, 64 k-points, bands at 4 k-points): 19 s on 4 vCPUs (Intel Xeon).", "Our DFT code, r²SCAN DFPT Γ-point phonons, permittivity and Born charges with their ground state (28 atoms, 36 k-points, further k-points of its own for the field's response): 76 s on 16 vCPUs (AMD EPYC).", "pydefect, finite-size charge corrections, 19 runs: 2 to 4 s each on 4 vCPUs (AMD EPYC), summing to 50 s.", "Its runs, timed or not, include those on the perfect crystal, and any on an element, but not those behind its hull of competing phases."]}}